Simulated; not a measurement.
{"formula": "PdB2S4O16", "space_group": "P-1", "property": "spin–orbit splittings at the band edges", "method": {"name": "r²SCAN with spin–orbit coupling", "program": "dft", "known_error": "In our tests on 11 semiconductors with no atom heavier than tellurium, r²SCAN's split-off energies were typically 5% under the measured ones (in Carrier and Wei, arXiv:cond-mat/0403409), while its gaps are usually too narrow, and its spin splittings have had only one test against measurement (Sakano et al., arXiv:1205.3005)."}, "notes": ["The bands, and so the gap, were made self-consistent with spin–orbit coupling, with no atom moved.", "The crystal has an inversion, which with time reversal keeps every level twofold, so no band's spins are split.", "Coordinates of k are in the reciprocal axes of the conventional cell.", "The remaining notes are on the crystal's structure and ground state.", "In our tests on compounds of Rh, Ir, Pd, Pt or Au with oxygen or a halogen, the gap in r²SCAN+rVV10 was typically 30 to 50% narrower than HSE06's, which may itself be too wide."], "structure": {"cell": {"a": 5.294, "b": 7.163, "c": 7.909, "alpha": 73.63, "beta": 78.81, "gamma": 92.91}, "sites": [["Pd", "1a", 0, 0, 0], ["B", "2i", 0.1022, 0.2787, 0.4781], ["S", "2i", 0.0754, 0.4266, 0.7605], ["S", "2i", 0.2669, 1.0117, 0.3128], ["O", "2i", 0.0639, 0.0832, 0.2145], ["O", "2i", 0.1158, 0.4369, 0.3119], ["O", "2i", 0.1074, 0.7366, 0.109], ["O", "2i", 0.168, 0.8069, 0.4468], ["O", "2i", 0.2147, 0.3568, 0.6038], ["O", "2i", 0.2818, 0.1398, 0.4364], ["O", "2i", 0.2648, 0.5151, 0.8257], ["O", "2i", 0.5152, 1.0035, 0.2128]], "relaxed_in": "r²SCAN+rVV10", "starting_structure": "a guess, made by putting other elements into another crystal's structure, and relaxing or resizing it with learned potentials"}, "values": {"r²SCAN_gap_without_the_coupling_eV": 1.81, "r²SCAN_gap_with_the_coupling_eV": 1.78, "valence_top_at": "zone-boundary point k = (0.5, 0, 0.5)", "conduction_bottom_at": "zone-boundary point k = (0, 0, 0.5)", "valence_spin_splitting_meV": 0, "valence_spin_splitting_coefficient_α_eV_Å": 0, "conduction_spin_splitting_meV": 0, "conduction_spin_splitting_coefficient_α_eV_Å": 0}, "ground_state": {"method": "r²SCAN+rVV10", "program": "dft", "energy_above_hull_meV_per_atom": 6, "magnetic_order": "none"}, "notes_on_the_results": {"notes": ["Without the coupling, neither edge is a threefold level that lies clear of the other bands, so no split-off energy is given."]}, "run_times": {"this_property": ["r²SCAN single point (23 atoms, 45 k-points): 16 s on 4 vCPUs (AMD EPYC).", "r²SCAN single point (23 atoms, 144 k-points): 11 s on 16 vCPUs (AMD EPYC).", "r²SCAN single point with band energies, 2 runs (23 atoms, 45 k-points): 11 s (bands at 60 k-points) and 16 s (bands at 149 k-points) on 16 vCPUs (AMD EPYC).", "r²SCAN+SOC single point with band energies (23 atoms, 45 k-points, with a search for the band edges over many further k-points): 24 s on 16 vCPUs (AMD EPYC).", "Together these used 18 vCPU-minutes."]}}